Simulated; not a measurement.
{"formula": "Tl2Co(H2P2O7)2·2H2O", "space_group": "P-1", "property": "infrared spectrum", "method": {"name": "r²SCAN+U (U = 2.3 eV on Co), from the harmonic vibrations at Γ and the Born charges, with those charges from Berry phases, and with the electronic permittivity in HSE06", "program": "dft", "known_error": "In our tests of r²SCAN on 200 measured infrared and Raman lines of 41 crystals, half of the frequencies were within 1.6% and nine in ten within 7%, soft ones worst, but no intensity was compared with a measurement; none of those tests was on a magnet."}, "notes": ["In our tests HSE06's electronic permittivity was 5% below the measured one in MnO, and 7 to 25% below PBEsol+U's in four oxides.", "By symmetry, the optical modes are 45Ag, seen in Raman spectra alone; and 45Au, seen in infrared spectra alone.", "Only a few kinds of bond are examined in naming a mode's motion, so it may also stretch others.", "The lines are at their harmonic, transverse frequencies. Stability away from Γ wasn't calculated. Intensities are areas, averaged over directions and for a mole of the formula as it's written. A relative one has the largest as 100, and is null where symmetry forbids the line. Only the main shares of the kinetic energy are given.", "The values leave out spin–orbit coupling.", "The remaining notes are on the crystal's structure and ground state.", "In our tests on oxides, the gap in r²SCAN with a U missed measured ones by 0.5 eV on average, and was about as often too wide as too narrow.", "r²SCAN+U can choose the wrong magnetic order, or give one to a crystal that really has none."], "caution": "Some of these results are doubtful; see the notes after them.", "structure": {"cell": {"a": 6.944, "b": 7.432, "c": 7.662, "alpha": 80.66, "beta": 72.16, "gamma": 84.79}, "sites": [["Tl", "2i", 0.3929, 0.7733, 0.1981], ["Co", "1a", 0, 0, 0], ["H", "2i", 0.1226, 0.1844, 0.6484], ["H", "2i", 0.1103, 0.3205, 0.7906], ["H", "2i", 0.2359, 0.4568, 0.0374], ["H", "2i", 0.4381, 0.234, 0.4196], ["P", "2i", 0.1634, 0.228, 0.2615], ["P", "2i", 0.2511, 0.6929, 0.7448], ["O", "2i", 0.0516, 0.2113, 0.7742], ["O", "2i", 0.0753, 0.738, 0.6444], ["O", "2i", 0.194, 0.1054, 0.1158], ["O", "2i", 0.2475, 0.1573, 0.4193], ["O", "2i", 0.2505, 0.4192, 0.1682], ["O", "2i", 0.226, 0.4991, 0.8429], ["O", "2i", 0.2451, 0.8347, 0.866], ["O", "2i", 0.4395, 0.7063, 0.5701]], "relaxed_in": "r²SCAN+U (U = 2.3 eV on Co)", "starting_structure": "a calculated one from the Materials Project"}, "values": {"infrared_active_lines": 45, "strongest_line_cm-1": 2616, "its_intensity_km_per_mol": 8707, "total_intensity_km_per_mol": 37716, "highest_polar_longitudinal_frequency_cm-1": 3438, "lines": [{"frequency_cm-1": 30, "symmetry": "Ag", "relative_intensity": null, "raman_active": true, "kinetic_energy": "Tl 98%"}, {"frequency_cm-1": 37, "symmetry": "Ag", "relative_intensity": null, "raman_active": true, "kinetic_energy": "Tl 97%"}, {"frequency_cm-1": 39, "symmetry": "Au", "relative_intensity": 0, "raman_active": false, "kinetic_energy": "Tl 51%, O 28%"}, {"frequency_cm-1": 46, "symmetry": "Ag", "relative_intensity": null, "raman_active": true, "kinetic_energy": "Tl 98%"}, {"frequency_cm-1": 49, "symmetry": "Au", "relative_intensity": 0, "raman_active": false, "kinetic_energy": "Tl 46%, O 33%"}, {"frequency_cm-1": 56, "symmetry": "Ag", "relative_intensity": null, "raman_active": true, "kinetic_energy": "O 68%, P 30%", "motion": "shifts H₂P₂O₇ groups"}, {"frequency_cm-1": 57, "symmetry": "Au", "relative_intensity": 1, "raman_active": false, "kinetic_energy": "Tl 48%, O 35%, P 15%"}, {"frequency_cm-1": 77, "symmetry": "Au", "relative_intensity": 0, "raman_active": false, "kinetic_energy": "O 71%, Co 17%", "motion": "turns H₂P₂O₇ groups"}, {"frequency_cm-1": 85, "symmetry": "Ag", "relative_intensity": null, "raman_active": true, "kinetic_energy": "O 79%, P 17%"}, {"frequency_cm-1": 86, "symmetry": "Au", "relative_intensity": 0, "raman_active": false, "kinetic_energy": "O 91%", "motion": "bends H₂P₂O₇ groups"}, {"frequency_cm-1": 93, "symmetry": "Ag", "relative_intensity": null, "raman_active": true, "kinetic_energy": "O 88%", "motion": "bends H₂P₂O₇ groups"}, {"frequency_cm-1": 110, "symmetry": "Ag", "relative_intensity": null, "raman_active": true, "kinetic_energy": "O 73%, P 26%"}, {"frequency_cm-1": 116, "symmetry": "Ag", "relative_intensity": null, "raman_active": true, "kinetic_energy": "O 74%, P 24%"}, {"frequency_cm-1": 130, "symmetry": "Au", "relative_intensity": 0, "raman_active": false, "kinetic_energy": "O 60%, Co 22%, P 17%", "motion": "turns H₂P₂O₇ groups"}, {"frequency_cm-1": 138, "symmetry": "Ag", "relative_intensity": null, "raman_active": true, "kinetic_energy": "O 85%", "motion": "bends H₂P₂O₇ groups"}, {"frequency_cm-1": 149, "symmetry": "Au", "relative_intensity": 0, "raman_active": false, "kinetic_energy": "O 68%, P 16%"}, {"frequency_cm-1": 152, "symmetry": "Ag", "relative_intensity": null, "raman_active": true, "kinetic_energy": "O 88%", "motion": "shifts H₂O groups"}, {"frequency_cm-1": 157, "symmetry": "Au", "relative_intensity": 0, "raman_active": false, "kinetic_energy": "O 67%, Co 24%"}, {"frequency_cm-1": 170, "symmetry": "Au", "relative_intensity": 0, "raman_active": false, "kinetic_energy": "O 67%, Co 24%"}, {"frequency_cm-1": 173, "symmetry": "Ag", "relative_intensity": null, "raman_active": true, "kinetic_energy": "O 87%"}, {"frequency_cm-1": 184, "symmetry": "Au", "relative_intensity": 2, "raman_active": false, "kinetic_energy": "O 68%, Co 24%"}, {"frequency_cm-1": 197, "symmetry": "Ag", "relative_intensity": null, "raman_active": true, "kinetic_energy": "O 79%, P 18%", "motion": "turns H₂P₂O₇ groups"}, {"frequency_cm-1": 210, "symmetry": "Au", "relative_intensity": 2, "raman_active": false, "kinetic_energy": "O 84%", "motion": "bends H₂P₂O₇ groups"}, {"frequency_cm-1": 233, "symmetry": "Au", "relative_intensity": 0, "raman_active": false, "kinetic_energy": "O 58%, Co 28%"}, {"frequency_cm-1": 234, "symmetry": "Ag", "relative_intensity": null, "raman_active": true, "kinetic_energy": "O 87%", "motion": "bends H₂P₂O₇ groups"}, {"frequency_cm-1": 247, "symmetry": "Ag", "relative_intensity": null, "raman_active": true, "kinetic_energy": "O 87%", "motion": "shifts H₂O groups"}, {"frequency_cm-1": 255, "symmetry": "Au", "relative_intensity": 2, "raman_active": false, "kinetic_energy": "Co 51%, O 43%"}, {"frequency_cm-1": 267, "symmetry": "Au", "relative_intensity": 0, "raman_active": false, "kinetic_energy": "O 82%"}, {"frequency_cm-1": 299, "symmetry": "Ag", "relative_intensity": null, "raman_active": true, "kinetic_energy": "O 95%", "motion": "bends H₂P₂O₇ groups"}, {"frequency_cm-1": 310, "symmetry": "Ag", "relative_intensity": null, "raman_active": true, "kinetic_energy": "O 93%", "motion": "bends H₂P₂O₇ groups"}, {"frequency_cm-1": 316, "symmetry": "Au", "relative_intensity": 0, "raman_active": false, "kinetic_energy": "O 80%", "motion": "bends H₂P₂O₇ groups"}, {"frequency_cm-1": 329, "symmetry": "Au", "relative_intensity": 4, "raman_active": false, "kinetic_energy": "O 83%", "motion": "bends H₂P₂O₇ groups"}, {"frequency_cm-1": 350, "symmetry": "Ag", "relative_intensity": null, "raman_active": true, "kinetic_energy": "O 89%", "motion": "shifts H₂O groups"}, {"frequency_cm-1": 365, "symmetry": "Au", "relative_intensity": 2, "raman_active": false, "kinetic_energy": "O 79%", "motion": "bends H₂P₂O₇ groups"}, {"frequency_cm-1": 380, "symmetry": "Ag", "relative_intensity": null, "raman_active": true, "kinetic_energy": "O 83%", "motion": "bends H₂P₂O₇ groups"}, {"frequency_cm-1": 380, "symmetry": "Au", "relative_intensity": 0, "raman_active": false, "kinetic_energy": "O 80%", "motion": "stretches Co–O"}, {"frequency_cm-1": 408, "symmetry": "Ag", "relative_intensity": null, "raman_active": true, "kinetic_energy": "O 91%", "motion": "bends H₂P₂O₇ groups"}, {"frequency_cm-1": 410, "symmetry": "Au", "relative_intensity": 2, "raman_active": false, "kinetic_energy": "O 87%", "motion": "bends H₂P₂O₇ groups"}, {"frequency_cm-1": 450, "symmetry": "Ag", "relative_intensity": null, "raman_active": true, "kinetic_energy": "O 70%, P 27%", "motion": "bends H₂P₂O₇ groups"}, {"frequency_cm-1": 454, "symmetry": "Au", "relative_intensity": 2, "raman_active": false, "kinetic_energy": "O 83%", "motion": "bends H₂P₂O₇ groups"}, {"frequency_cm-1": 467, "symmetry": "Ag", "relative_intensity": null, "raman_active": true, "kinetic_energy": "O 83%, P 15%", "motion": "bends H₂P₂O₇ groups"}, {"frequency_cm-1": 471, "symmetry": "Au", "relative_intensity": 8, "raman_active": false, "kinetic_energy": "O 70%, P 25%", "motion": "bends H₂P₂O₇ groups"}, {"frequency_cm-1": 502, "symmetry": "Ag", "relative_intensity": null, "raman_active": true, "kinetic_energy": "O 80%, P 17%", "motion": "bends H₂P₂O₇ groups"}, {"frequency_cm-1": 503, "symmetry": "Au", "relative_intensity": 2, "raman_active": false, "kinetic_energy": "O 77%, P 22%", "motion": "bends H₂P₂O₇ groups"}, {"frequency_cm-1": 523, "symmetry": "Au", "relative_intensity": 6, "raman_active": false, "kinetic_energy": "O 71%, P 27%", "motion": "bends H₂P₂O₇ groups"}, {"frequency_cm-1": 530, "symmetry": "Ag", "relative_intensity": null, "raman_active": true, "kinetic_energy": "O 67%, P 31%", "motion": "bends H₂P₂O₇ groups"}, {"frequency_cm-1": 546, "symmetry": "Ag", "relative_intensity": null, "raman_active": true, "kinetic_energy": "O 76%, P 21%", "motion": "bends H₂P₂O₇ groups"}, {"frequency_cm-1": 562, "symmetry": "Au", "relative_intensity": 3, "raman_active": false, "kinetic_energy": "O 72%, P 24%", "motion": "bends H₂P₂O₇ groups"}, {"frequency_cm-1": 579, "symmetry": "Au", "relative_intensity": 1, "raman_active": false, "kinetic_energy": "O 77%, P 20%", "motion": "bends H₂P₂O₇ groups"}, {"frequency_cm-1": 580, "symmetry": "Ag", "relative_intensity": null, "raman_active": true, "kinetic_energy": "O 75%, P 23%", "motion": "bends H₂P₂O₇ groups"}, {"frequency_cm-1": 676, "symmetry": "Ag", "relative_intensity": null, "raman_active": true, "kinetic_energy": "H 93%", "motion": "turns H₂O groups"}, {"frequency_cm-1": 679, "symmetry": "Au", "relative_intensity": 3, "raman_active": false, "kinetic_energy": "H 90%", "motion": "turns H₂O groups"}, {"frequency_cm-1": 725, "symmetry": "Ag", "relative_intensity": null, "raman_active": true, "kinetic_energy": "O 45%, P 37%, H 18%", "motion": "stretches P–O"}, {"frequency_cm-1": 726, "symmetry": "Au", "relative_intensity": 4, "raman_active": false, "kinetic_energy": "O 48%, P 40%", "motion": "stretches P–O"}, {"frequency_cm-1": 784, "symmetry": "Au", "relative_intensity": 7, "raman_active": false, "kinetic_energy": "H 88%", "motion": "turns H₂O groups"}, {"frequency_cm-1": 791, "symmetry": "Ag", "relative_intensity": null, "raman_active": true, "kinetic_energy": "H 79%, O 17%", "motion": "turns H₂O groups"}, {"frequency_cm-1": 826, "symmetry": "Ag", "relative_intensity": null, "raman_active": true, "kinetic_energy": "H 95%", "motion": "turns H₂O groups"}, {"frequency_cm-1": 839, "symmetry": "Au", "relative_intensity": 0, "raman_active": false, "kinetic_energy": "H 92%", "motion": "turns H₂O groups"}, {"frequency_cm-1": 895, "symmetry": "Ag", "relative_intensity": null, "raman_active": true, "kinetic_energy": "O 64%, P 20%, H 16%", "motion": "stretches P–O antisymmetrically"}, {"frequency_cm-1": 896, "symmetry": "Au", "relative_intensity": 2, "raman_active": false, "kinetic_energy": "H 95%", "motion": "bends H₂P₂O₇ groups"}, {"frequency_cm-1": 913, "symmetry": "Au", "relative_intensity": 25, "raman_active": false, "kinetic_energy": "O 73%, P 22%", "motion": "stretches P–O antisymmetrically"}, {"frequency_cm-1": 916, "symmetry": "Ag", "relative_intensity": null, "raman_active": true, "kinetic_energy": "H 76%, O 21%", "motion": "bends H₂P₂O₇ groups"}, {"frequency_cm-1": 946, "symmetry": "Au", "relative_intensity": 5, "raman_active": false, "kinetic_energy": "H 54%, O 37%"}, {"frequency_cm-1": 956, "symmetry": "Ag", "relative_intensity": null, "raman_active": true, "kinetic_energy": "O 85%", "motion": "stretches P–O"}, {"frequency_cm-1": 966, "symmetry": "Au", "relative_intensity": 11, "raman_active": false, "kinetic_energy": "O 51%, H 38%", "motion": "stretches P–O"}, {"frequency_cm-1": 969, "symmetry": "Ag", "relative_intensity": null, "raman_active": true, "kinetic_energy": "H 85%", "motion": "bends H₂P₂O₇ groups"}, {"frequency_cm-1": 980, "symmetry": "Au", "relative_intensity": 4, "raman_active": false, "kinetic_energy": "O 76%, P 21%", "motion": "stretches P–O"}, {"frequency_cm-1": 991, "symmetry": "Ag", "relative_intensity": null, "raman_active": true, "kinetic_energy": "O 63%, P 27%", "motion": "stretches P–O"}, {"frequency_cm-1": 1062, "symmetry": "Ag", "relative_intensity": null, "raman_active": true, "kinetic_energy": "O 68%, P 30%", "motion": "stretches P–O"}, {"frequency_cm-1": 1070, "symmetry": "Au", "relative_intensity": 24, "raman_active": false, "kinetic_energy": "O 65%, P 33%", "motion": "stretches P–O"}, {"frequency_cm-1": 1089, "symmetry": "Au", "relative_intensity": 7, "raman_active": false, "kinetic_energy": "O 66%, P 33%", "motion": "stretches P–O symmetrically"}, {"frequency_cm-1": 1092, "symmetry": "Ag", "relative_intensity": null, "raman_active": true, "kinetic_energy": "O 61%, P 37%", "motion": "stretches P–O"}, {"frequency_cm-1": 1150, "symmetry": "Au", "relative_intensity": 18, "raman_active": false, "kinetic_energy": "O 55%, P 42%", "motion": "stretches P–O antisymmetrically"}, {"frequency_cm-1": 1156, "symmetry": "Ag", "relative_intensity": null, "raman_active": true, "kinetic_energy": "O 56%, P 42%", "motion": "stretches P–O antisymmetrically"}, {"frequency_cm-1": 1172, "symmetry": "Au", "relative_intensity": 22, "raman_active": false, "kinetic_energy": "O 54%, P 43%", "motion": "stretches P–O antisymmetrically"}, {"frequency_cm-1": 1188, "symmetry": "Ag", "relative_intensity": null, "raman_active": true, "kinetic_energy": "O 54%, P 43%", "motion": "stretches P–O antisymmetrically"}, {"frequency_cm-1": 1279, "symmetry": "Ag", "relative_intensity": null, "raman_active": true, "kinetic_energy": "H 92%", "motion": "bends H₂P₂O₇ groups"}, {"frequency_cm-1": 1283, "symmetry": "Au", "relative_intensity": 4, "raman_active": false, "kinetic_energy": "H 92%", "motion": "bends H₂P₂O₇ groups"}, {"frequency_cm-1": 1359, "symmetry": "Ag", "relative_intensity": null, "raman_active": true, "kinetic_energy": "H 92%", "motion": "bends H₂P₂O₇ groups"}, {"frequency_cm-1": 1360, "symmetry": "Au", "relative_intensity": 6, "raman_active": false, "kinetic_energy": "H 92%", "motion": "bends H₂P₂O₇ groups"}, {"frequency_cm-1": 1670, "symmetry": "Au", "relative_intensity": 2, "raman_active": false, "kinetic_energy": "H 94%", "motion": "bends H₂O groups"}, {"frequency_cm-1": 1671, "symmetry": "Ag", "relative_intensity": null, "raman_active": true, "kinetic_energy": "H 94%", "motion": "bends H₂O groups"}, {"frequency_cm-1": 2511, "symmetry": "Ag", "relative_intensity": null, "raman_active": true, "kinetic_energy": "H 92%", "motion": "stretches O–H"}, {"frequency_cm-1": 2562, "symmetry": "Au", "relative_intensity": 74, "raman_active": false, "kinetic_energy": "H 92%", "motion": "stretches O–H"}, {"frequency_cm-1": 2616, "symmetry": "Au", "relative_intensity": 100, "raman_active": false, "kinetic_energy": "H 92%", "motion": "stretches O–H"}, {"frequency_cm-1": 2628, "symmetry": "Ag", "relative_intensity": null, "raman_active": true, "kinetic_energy": "H 92%", "motion": "stretches O–H"}, {"frequency_cm-1": 3372, "symmetry": "Au", "relative_intensity": 27, "raman_active": false, "kinetic_energy": "H 96%", "motion": "stretches O–H symmetrically"}, {"frequency_cm-1": 3372, "symmetry": "Ag", "relative_intensity": null, "raman_active": true, "kinetic_energy": "H 96%", "motion": "stretches O–H symmetrically"}, {"frequency_cm-1": 3404, "symmetry": "Ag", "relative_intensity": null, "raman_active": true, "kinetic_energy": "H 92%", "motion": "stretches O–H antisymmetrically"}, {"frequency_cm-1": 3405, "symmetry": "Au", "relative_intensity": 47, "raman_active": false, "kinetic_energy": "H 92%", "motion": "stretches O–H antisymmetrically"}]}, "ground_state": {"method": "r²SCAN+U", "program": "dft", "energy_above_hull_meV_per_atom": 0, "magnetic_order": "ferromagnetic", "kind_of_order_is_decided_in_this_method": false}, "notes_on_the_results": {"notes": ["The Born charges, as means over directions and each element's atoms, are 1.70 for Tl, 2.20 for Co, 0.76 for H, 3.49 for P and −1.60 for O. A line's dipole needn't follow from the mean Born charges, since their principal values run from 0.25 to 2.16 for H and from −3.12 to −0.84 for O.", "A proton lies in a short hydrogen bond, which harmonic vibrations describe poorly.", "The remaining notes are on the crystal's structure and ground state.", "The magnetic order is undecided, since the lowest states are too close to rank with confidence."]}, "run_times": {"this_property": ["r²SCAN+U finite-difference Γ-point phonons with their ground state (31 atoms, 36 k-points, spin-polarised): 21 min on 16 vCPUs (AMD EPYC).", "r²SCAN+U single point with Berry-phase polarisation, 94 runs (31 atoms, 36 k-points, spin-polarised): 9 to 82 s each on 16 vCPUs, summing to 38 min.", "HSE06 single point (31 atoms, 8 k-points, spin-polarised): 47 s on 16 vCPUs (AMD EPYC).", "HSE06 DFPT permittivity and Born charges with their ground state (31 atoms, 8 k-points, further k-points of its own for the field's response, spin-polarised): 3.8 min on 32 vCPUs (AMD EPYC).", "Together these used 18 vCPU-hours."]}}